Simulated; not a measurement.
{"formula": "Eu2RhPdGa4", "space_group": "Amm2", "property": "electric field gradients and quadrupole couplings", "method": {"name": "r²SCAN", "program": "our DFT code", "known_error": "In our tests on 74 crystals, none a known magnet or with a U, 83 quadrupole couplings lay typically 10% from the measured ones, but small ones can be far off, and in four salts with nearly degenerate d orbitals Fe's Mössbauer splittings were mostly 1.6 to 3 times too large."}, "notes": ["The gradients are for atoms at rest. Vzz is the tensor's principal value of largest size. A coupling is the size of eQVzz/h, for the isotope's tabulated quadrupole moment Q (Stone, IAEA, INDC(NDS)-0833, 2021). A site's number counts its element's sites in the structure's order.", "Spin–orbit coupling is left out, which can move the gradients at and beside Eu. In our tests it moved some heavy elements' by next to nothing, and Bi's in Bi₂Se₃ by over half.", "The gradient at Pd is what is left of large parts that cancel. In our repeats of gradients over 0.3 × 10²¹ V/m² that passed our other checks, our DFT code's and VASP's sizes differed by over a quarter at 3 of 36 sites of Pd and 12 of 55 of Pt.", "We haven't compared a gradient at Eu with measurement, so the known error doesn't cover it.", "The gradients are those of the magnetic state, whose order, uneven filling of the orbitals or slight distortion can give a site a gradient or an asymmetry that the structure's symmetry forbids. Where it makes a site's atoms differ, the largest is given. An NQR line leaves out the hyperfine field of that order, which would split it.", "The remaining notes are on the crystal's structure and ground state.", "r²SCAN puts Eu's filled 4f levels too high, which narrows the gap of a compound of divalent Eu or closes it, and its volume can be 5% too small.", "r²SCAN can choose the wrong magnetic order in a metal."], "caution": "Some of these results are doubtful; see the notes after them.", "structure": {"cell": {"a": 7.179, "b": 4.209, "c": 10.641}, "sites": [["Eu", "2a", 0, 0, 0], ["Eu", "2b", 0.5, 0, 0.119], ["Rh", "2a", 0, 0, 0.2729], ["Pd", "2b", 0.5, 0, 0.8425], ["Ga", "4c", 0.1902, 0, 0.7188], ["Ga", "4c", 0.303, 0, 0.399]], "relaxed_in": "r²SCAN", "starting_structure": "a calculated one from the Open Quantum Materials Database"}, "values": {"sites": {"Eu1": {"Vzz_1e21_V_per_m2": 11.5, "asymmetry": 0.91, "isotope": "151Eu", "quadrupole_coupling_size_MHz": 251, "highest_NQR_line_MHz": 67.4}, "Eu2": {"Vzz_1e21_V_per_m2": 9.81, "asymmetry": 0.76, "isotope": "151Eu", "quadrupole_coupling_size_MHz": 214, "highest_NQR_line_MHz": 58.9}, "Rh": {"Vzz_1e21_V_per_m2": 7.2, "asymmetry": 0.21}, "Pd": {"Vzz_1e21_V_per_m2": 6.8, "asymmetry": 0.46, "isotope": "105Pd", "quadrupole_coupling_size_MHz": 108, "highest_NQR_line_MHz": 31.3}, "Ga1": {"Vzz_1e21_V_per_m2": 7.26, "asymmetry": 0.28, "Vzz_axis": "along c", "isotope": "69Ga", "quadrupole_coupling_size_MHz": 30.0, "highest_NQR_line_MHz": 15.2}, "Ga2": {"Vzz_1e21_V_per_m2": 5.77, "asymmetry": 0.5, "Vzz_axis": "at 68° to its shortest bond (to Rh)", "isotope": "69Ga", "quadrupole_coupling_size_MHz": 23.9, "highest_NQR_line_MHz": 12.4}}}, "ground_state": {"method": "r²SCAN", "program": "our DFT code", "energy_above_hull_meV_per_atom": 36, "magnetic_order": "ferromagnetic"}, "notes_on_the_results": {"notes": ["By Löwdin's projections, Ga1's p orbital along the axis of Vzz holds 0.64 electrons, and the two across it 0.73 each on average; Ga2's p orbital along the axis of Vzz holds 0.66 electrons, and the two across it 0.73 each on average. These counts move charge from anions to cations, so they compare only between sites with like neighbours, and to about 0.03 electron. In our tests an imbalance of under 0.2 electron followed the gradient poorly.", "At Eu1, Eu2, Rh and Pd, a coarser mesh of k-points may change the gradient by up to a quarter, or by 0.04 × 10²¹ V/m² where it is small.", "Where the asymmetry is near 1, Vzz's sign and axis say little."]}, "run_times": {"this_property": ["Our DFT code, r²SCAN single point with electric field gradients, 2 runs (8 atoms, spin-polarised): 2.4 min (1,344 k-points) and 4.0 min (2,520 k-points) on 16 vCPUs (Intel Xeon).", "Our DFT code, r²SCAN single point (8 atoms, 576 k-points, spin-polarised): 68 s on 16 vCPUs (Intel Xeon).", "Together these used 2.0 vCPU-hours."]}}